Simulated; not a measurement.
{"property": "core-level binding energies and their shifts (XPS)", "surface": "amorphous SiO₂ with 4.1 Si–CH₃ per nm²", "species": "O2 (oxygen), after a reaction on the surface. It has become CH3O2 (with CH3 from the slab, bonded to the surface's Si). Within the slab 1 Si–C bond opened.", "structure_from": "r²SCAN+rVV10 in our DFT code relaxed it, after a search with a learned potential. That search was for the whole adsorbate and met this product on the way, so other products may lie lower, and the barrier to it wasn't calculated. In that functional it lies at -1.64 eV from the clean slab and the free adsorbate.", "series": ["Core levels of the products of the adsorption of light diatomic gases on amorphous SiO₂ with 4.1 Si–CH₃ per nm², changing the molecule", "Core levels of the products of the adsorption of oxidants on amorphous SiO₂ with 4.1 Si–CH₃ per nm², changing the oxidant", "Core levels of the products of the adsorption of O2 on the metals, nitrides and oxides that meet in selective deposition, changing the surface", "Core levels of the products of the adsorption of O2 on amorphous SiO₂, changing how the surface is ended"], "slab": "The slab was cut from a glass that the learned potential PET-MAD-S 1.6 quenched from the melt, and that r²SCAN+rVV10 relaxed to zero stress. Its lower part is held, and the cut bonds there are capped with H or OH. That potential chose which silanols to condense, and annealed the top, and r²SCAN+rVV10 then chose among several forms. CH₃ took the place of every silanol's OH, and one Si bears two. Here its cell has 56 O, 29 Si, 24 H and 6 C in all, on 1.45 nm², which makes 0.69 of the added species per nm². This is one patch of 1.5 nm² of one glass, whose sites differ from each other and from other patches'. It has strained small rings, and hollows about 5 Å deep. Its CH₃ are crowded, so taking one off can also release strain.", "definition": "A binding energy is the energy that takes one electron out of that atom's core shell, with the other electrons relaxed and the nuclei held, as in the main line of an X-ray photoelectron spectrum (XPS). It counts from the clean face's vacuum level, with the substrate's own lines held where they are on the clean face, as spectra are aligned in practice. A measured spectrum counts from the sample's Fermi level, and so lies several eV lower, so it's the distances between the lines here, the substrate's included, that compare with one. A shift is this line less the other, so that a positive one is a higher binding energy. Its initial-state part is the change in the depth of the shell's Kohn–Sham level without a hole, and its final-state part is the rest, which is negative where the hole is better screened. Satellites, multiplets and vibrations are left out.", "method": "Plane-wave PAW DFT in VASP 6.6.1, in r²SCAN, HSE06 and PBEsol, all on that one structure, with a cutoff of 450 eV, real-space projectors, Gaussian smearing of 0.05 eV, the Γ point, and the Coulomb kernel cut off across the vacuum. The PAW files are O, Si_GW, H and C. Each energy is the difference of two self-consistent total energies, with and without the hole (ΔSCF). The hole is spherical and has no spin, and the rest of the core is frozen. The runs have no spin. The electron leaves the slab. Our own classical correction turns the thin slab, with a hole in every cell, into a thick solid with one hole. It treats the hole as a charge in a layered dielectric (after Komsa and Pasquarello, Phys. Rev. Lett. 110, 095505, 2013), whose permittivity is the slab's own answer to a field in r²SCAN. With a hole the bands' fillings are held, with few or no empty bands, so VASP's warnings of too few bands and of their order are expected. The energy is minimised until a step gains under 3 meV, or for at most 16 steps (twice, if those still gain over 30), in PBEsol from the ground state's orbitals, and then in each other functional from the last one's. That aims at the state which grows out of the ground state, though where the hole pulls an empty level down, electrons can drift into it. Charges are Bader's, from critic2, and count the hole's own. They're only a rough guide to a shift, since a hole makes its atom's basin swell, and the border between two atoms of one element moves easily. So a species' gain of Bader electrons overstates what the hole draws from the slab, most of all where its atom is bonded to the surface. A bond here is a distance within about 0.4 Å of the sum of two covalent radii.", "scale": "The calculation gives only differences, so each functional is made to match one measured line of each element, which no shift depends on: O 1s at 539.9 eV in H2O gas (as given by Ozaki et al., 2016); Si 2p3/2 at 107.1 eV in SiH4 gas (our estimate from the 107.3 eV that Ozaki et al., 2016 give for Si 2p, which we take for the doublet's centre); C 1s at 290.84 eV in CH4 gas (as given by Wang and Chong, 2025).", "known_errors": "Our lab check was on OH, water and small molecules on oxides, half of them on TiO₂. r²SCAN missed 14 measured shifts between two lines of one element in one sample by 0.30 eV on average, or 11% of their mean size (HSE06 by 0.31 eV and PBEsol by 0.29 eV), and by 1.1 at most, and had the right sign in 14 of the 14 of 0.2 eV or more. It missed 4 distances between lines of unlike elements by 0.34 eV on average, or 0.16% (HSE06 by 0.26 eV and PBEsol by 0.53 eV), and by 0.5 at most. That met our own marks. It had no case like this one, with such a species on this sort of substrate, so these values' errors may be larger. On the molecules by which we chose the PAW files, r²SCAN's shifts differed on average from those of all-electron PySCF, whose whole core relaxes, by 0.03 eV for O (2%; 8 molecules; 0.05 eV in the final-state part alone), 0.18 eV for Si (7%; 6 molecules; 0.11 eV in the final-state part alone) and 0.05 eV for C (1%; 10 molecules; 0.03 eV in the final-state part alone). In tests on a few insulators and semiconductors, a line moved by 0.03 eV on average and 0.16 at most with the holes twice as far apart, at the same coverage (21 holes, in PBEsol); by 0.03 eV on average and 0.10 at most with a thicker slab (9 holes, in PBEsol); by 0.01 eV on average and 0.08 at most with a finer k-mesh (15 holes, in PBEsol); by 0.03 eV on average and 0.13 at most with a cutoff of 600 eV and exact projectors (9 holes, in r²SCAN). Between our thin slabs of one compound, the distance of the substrate's own lines from each other varies by up to about 0.4 eV (0.7 in SrTiO₃). No shift of a surface species from a free molecule was checked against measurements, and such a one also has the error of the face's vacuum level. The lines are for this coverage, and include the field of the species in the other cells. In three PBEsol tests outside metals, a quarter of the coverage moved a line by 0.14 to 0.37 eV, or 14 to 27% of the species' change to the vacuum level. A line also depends on its structure: bonds 0.02 Å shorter moved one molecule's Hf 4f by 0.22 eV.", "substrate": {"about": "Its own lines are of a hole on one atom near the clean slab's middle, which is only 5 Å under its outermost atoms, moved by their initial-state shifts to the mean of that element's atoms there.", "binding_energy_eV": {"Si 2p3/2": {"r²SCAN": 108.09, "HSE06": 108.1, "PBEsol": 107.83}, "O 1s": {"r²SCAN": 537.34, "HSE06": 537.28, "PBEsol": 537.31}}, "standard_deviation_of_those_atoms'_levels_in_r²SCAN_eV": {"Si": 0.22, "O": 0.18}, "electronic_permittivity_in_the_slab's_middle_in_r²SCAN": 2.3, "change_of_the_vacuum_level_from_the_clean_face's_in_r²SCAN_eV": -0.04}, "lines": [{"line": "O 1s", "atom": "O1", "which_is": "O in O2, bonded to O, and to C of the surface", "atoms_like_it_with_itself": 1, "bond_lengths_ang": {"O": [1.47], "surface C": [1.41]}, "height_over_the_clean_face's_outermost_heavy_atom_ang": -0.6, "doubt": "Its energy was slow to settle, probably as electrons drifted into a level that the hole pulls down. So every functional's value may include some or all of that transfer, and a measured line may be split, or lie higher. ", "binding_energy_eV": {"r²SCAN": 539.24, "HSE06": 539.33, "PBEsol": 539.27}, "shifts": [{"from": "the substrate's own line", "eV": {"r²SCAN": 1.9, "HSE06": 2.05, "PBEsol": 1.96}, "initial-state_part_in_r²SCAN_eV": 1.92, "final-state_part_in_r²SCAN_eV": -0.02}, {"from": "free H2O's O bonded to 2 H", "eV": {"r²SCAN": -0.66, "HSE06": -0.57, "PBEsol": -0.63}, "initial-state_part_in_r²SCAN_eV": 2.0, "final-state_part_in_r²SCAN_eV": -2.66}], "in_r²SCAN": {"bader_charge_without_and_with_the_hole_e": [-0.6, -0.33], "species'_gain_of_bader_electrons_with_the_hole": 0.42, "correction_for_the_hole's_images_already_included_eV": 2.31}}, {"line": "O 1s", "atom": "O2", "which_is": "O in O2, bonded to O, and to Si of the surface", "atoms_like_it_with_itself": 1, "bond_lengths_ang": {"O": [1.47], "surface Si": [1.66]}, "height_over_the_clean_face's_outermost_heavy_atom_ang": -0.3, "binding_energy_eV": {"r²SCAN": 538.29, "HSE06": 538.37, "PBEsol": 538.32}, "shifts": [{"from": "the substrate's own line", "eV": {"r²SCAN": 0.96, "HSE06": 1.09, "PBEsol": 1.01}, "initial-state_part_in_r²SCAN_eV": 1.1, "final-state_part_in_r²SCAN_eV": -0.14}, {"from": "free H2O's O bonded to 2 H", "eV": {"r²SCAN": -1.61, "HSE06": -1.53, "PBEsol": -1.58}, "initial-state_part_in_r²SCAN_eV": 1.18, "final-state_part_in_r²SCAN_eV": -2.79}], "in_r²SCAN": {"bader_charge_without_and_with_the_hole_e": [-0.84, -0.46], "species'_gain_of_bader_electrons_with_the_hole": 0.37, "correction_for_the_hole's_images_already_included_eV": 2.31}}, {"line": "Si 2p3/2", "atom": "Si3", "which_is": "surface Si bonded to 3 O, and to O of the species", "atoms_like_it_with_itself": 1, "bond_lengths_ang": {"O": [1.61, 1.63, 1.65], "species O": [1.66]}, "height_over_the_clean_face's_outermost_heavy_atom_ang": -1.5, "binding_energy_eV": {"r²SCAN": 108.06, "HSE06": 108.11, "PBEsol": 107.82}, "shifts": [{"from": "the substrate's own line", "eV": {"r²SCAN": -0.03, "HSE06": 0.01, "PBEsol": -0.02}, "initial-state_part_in_r²SCAN_eV": -0.11, "final-state_part_in_r²SCAN_eV": 0.08}], "in_r²SCAN": {"bader_charge_without_and_with_the_hole_e": [3.2, 3.42], "correction_for_the_hole's_images_already_included_eV": 2.22}}, {"line": "C 1s", "atom": "C4", "which_is": "surface C bonded to 3 H, and to O of the species", "atoms_like_it_with_itself": 1, "bond_lengths_ang": {"H": [1.09, 1.09, 1.09], "species O": [1.41]}, "height_over_the_clean_face's_outermost_heavy_atom_ang": 0.5, "binding_energy_eV": {"r²SCAN": 291.83, "HSE06": 291.86, "PBEsol": 291.73}, "in_r²SCAN": {"bader_charge_without_and_with_the_hole_e": [0.51, -0.59], "correction_for_the_hole's_images_already_included_eV": 2.41}}], "agreement_of_the_functionals": {"shifts_whose_sign_they_agree_on": 4, "shifts_whose_sign_they_disagree_on": 0, "other_shifts_within_0.1_eV_of_zero_in_one_or_more": 1, "their_mean_span": "0.10 eV, or 9% of the shifts' mean size"}, "clean_face's_top_atoms'_binding_energies_in_r²SCAN_eV": ["C bonded to 3 H and Si, 0.7 Å deep: 289.31", "Si bonded to 3 O and C, 1.6 Å deep: 107.43", "O bonded to 2 Si, 1.6 Å deep: 537.11", "Si bonded to 2 O and 2 C, 1.8 Å deep: 106.66", "Si bonded to 4 O, 2.1 Å deep: 108.08"], "structure": {"about": "In Å, with z along the outward normal. The atoms with lines are numbered, and the rest of the species and the slab's nearest atoms follow.", "cell_ang": [[12.048, 0.0, 0.0], [-0.184, 12.041, 0.0], [0.0, 0.0, 22.0]], "atoms": ["O1 0.00 0.00 0.00", "O2 -1.41 0.33 0.28", "Si3 -1.73 1.49 -0.87", "C4 0.75 0.41 1.13", "H 1.77 0.14 0.87", "H 0.67 1.49 1.28", "H 0.42 -0.13 2.02", "O -3.31 1.77 -0.85", "O -0.87 2.80 -0.44", "O -1.28 1.00 -2.38", "H -3.26 -1.24 -0.07", "H -2.61 -0.90 -1.66", "Si 0.22 3.34 -1.52", "C -3.53 -0.97 -1.08", "Si -4.45 0.62 -1.21", "Si 0.22 0.94 -3.01", "O 1.01 2.01 -2.06", "O 0.69 -0.62 -3.15", "O -0.65 4.14 -2.62"]}, "run_times": ["the ground state of a slab in VASP, in PBEsol and then r²SCAN and then HSE06, with its answer to a field (115 atoms): 618 s on 16 vCPUs (Intel Xeon).", "a core hole of a slab in VASP, in PBEsol and then r²SCAN and then HSE06, 4 runs (115 atoms): 467 to 721 s each on 16 vCPUs (AMD EPYC, Intel Xeon)."]}